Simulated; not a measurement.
{"formula": "Cs2GaVBr6", "space_group": "Fm-3m", "property": "relaxed structure and formation energy", "method": {"name": "r²SCAN+U+rVV10 (U = 1 eV on V)", "program": "dft", "known_error": "On oxides and halides with a U in our tests, it missed measured formation enthalpies by 0.03 eV per atom and volumes by 2% on average. Its competing phases and elements may have used any of our builds. Put on one zero, their energies agreed within 0.13 meV per atom in nine of ten, but about one magnetic run in fifty ended in another state."}, "notes": ["A learned potential took the relaxation's first steps, and DFT finished it. No distortion of lower symmetry was looked for, except any that an order of spins or orbitals brings, so the crystal may be unstable against one.", "The hull is built from a list of measured and predicted phases of these elements, in the same method. Most of those were relaxed by a learned potential and then loosely by DFT, which in a few left the potential's cell as it was.", "The energies of the metals with a U, and of O₂, F₂ and Cl₂, each have a shift that is fitted to measured formation enthalpies.", "Our list of phases has no other structure of this formula, so none was compared.", "Its gap is called direct or indirect in the zone of the magnetic cell, which is twice as large as the crystal's primitive cell and folds its bands.", "In our tests on five chlorides and bromides, the gap in r²SCAN with a U was up to 1.5 eV too narrow.", "r²SCAN+U+rVV10 can choose the wrong magnetic order, or give one to a crystal that really has none."], "caution": "Some of these results are doubtful; see the notes after them.", "structure": {"cell": {"a": 10.947}, "sites": [["Cs", "8c", 0.25, 0.25, 0.25], ["Ga", "4a", 0, 0, 0], ["V", "4b", 0.5, 0.5, 0.5], ["Br", "24e", 0.2662, 0, 0]], "relaxed_in": "r²SCAN+U+rVV10 (U = 1 eV on V)", "before_relaxation": {"source": "a calculated one from the Alexandria database", "space_group": "Fm-3m", "cell": {"a": 11.18}, "sites": [["Cs", "8c", 0.25, 0.25, 0.25], ["Ga", "4a", 0, 0, 0], ["V", "4b", 0.5, 0.5, 0.5], ["Br", "24e", 0.2699, 0, 0]]}}, "values": {"formation_energy_eV_per_atom": -1.393, "energy_above_hull_meV_per_atom": 127, "band_gap_eV": 0.91, "gap_is_direct": false, "least_direct_gap_eV": 0.92, "density_g_per_cm3": 4.38, "volume_Å3_per_atom": 32.79, "magnetic_order": "antiferromagnetic", "kind_of_order_is_decided_in_this_method": true, "net_moment_μB_per_formula_unit": 0.0, "dimensions_of_bonding": 3, "is_polar": false, "nearest_neighbours_Å": {"V–Br": 2.56, "Ga–Br": 2.91, "Cs–Br": 3.87}, "neighbours": {"Cs": "12 Br at 3.87 Å [CsBr₁₂ cuboctahedron]", "Ga": "6 Br at 2.91 Å [GaBr₆ octahedron]", "V": "6 Br at 2.56 Å [VBr₆ octahedron]", "Br": "1 V at 2.56 Å, 1 Ga at 2.91 Å (V–Br–Ga 180°) and 4 Cs at 3.87 Å"}, "lowest_mixture_of_other_formulas": [{"formula": "CsGaBr3", "space_group": "P2_1/c", "share_of_atoms": 0.5, "formation_energy_eV_per_atom": -1.422, "structure_is_by_analogy": true}, {"formula": "CsVBr3", "space_group": "P6_3/mmc", "share_of_atoms": 0.5, "formation_energy_eV_per_atom": -1.617, "structure_is_from": "the Materials Project"}], "energy_above_that_mixture_meV_per_atom": 127}, "notes_on_the_results": {"notes": ["Through its 6 Br, Ga shares corners with 6 V. Through its 6 Br, V shares corners with 6 Ga. That count leaves out Cs.", "The formation energy is relative to bcc Cs, α-Ga, V's fitted energy and solid Br₂.", "Occupations of the d shells' natural orbitals, out of 1 for each spin, with U = 1 eV on V: V, majority 0.99 × 2, 0.34 × 2, 0.12 and minority 0.24 × 2, 0.08, 0.06 × 2.", "The electrons with a U may settle in several states, and this is the lowest that a search found in this cell. The orbitals with a U have less symmetry than the starting structure, and the atoms were free to follow."]}, "run_times": {"relaxation_and_ground_state": ["The learned potential PET-OMat, first guess at the structure, which DFT may not use (10 atoms): 10 s on 4 vCPUs (AMD EPYC).", "r²SCAN+U+rVV10 single point (10 atoms, 3×3×3 k-mesh, spin-polarised): 36 s on 4 vCPUs (Intel Xeon).", "r²SCAN+U+rVV10 search for the lowest filling of the orbitals, 2 runs (spin-polarised, light settings): 64 s (20 atoms, 4 k-points) and 2.7 min (10 atoms, 2×2×2 k-mesh) on 4 vCPUs (Intel Xeon).", "r²SCAN+U+rVV10 single point, 6 runs (10 atoms): from 10 s (3×3×3 k-mesh, light settings) to 20 s (3×3×3 k-mesh, spin-polarised) on 4 vCPUs (Intel Xeon), summing to 91 s.", "r²SCAN+U+rVV10 single point, 4 runs (20 atoms, spin-polarised, light settings): from 10 s (15 k-points) to 14 s (32 k-points) on 16 vCPUs (Intel Xeon), summing to 48 s.", "r²SCAN+U+rVV10 relaxation (10 atoms, 3×3×3 k-mesh, spin-polarised, 7 steps): 34 s on 4 vCPUs (Intel Xeon).", "r²SCAN+U+rVV10 relaxation, 4 runs (spin-polarised): from 7 s (10 atoms, 3×3×3 k-mesh, 2 steps) to 60 s (20 atoms, 64 k-points, 3 steps) on 16 vCPUs (Intel Xeon), summing to 90 s.", "r²SCAN+U+rVV10 single point with band energies, 2 runs (20 atoms, 64 k-points, spin-polarised): 26 s (bands at 10 k-points) and 55 s (bands at 77 k-points) on 16 vCPUs (Intel Xeon).", "Together these used 85 vCPU-minutes."]}}